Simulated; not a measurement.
{"formula": "La2SF4", "space_group": "R-3m", "property": "infrared spectrum", "method": {"name": "r²SCAN, from the harmonic vibrations at Γ and the Born charges", "program": "dft", "known_error": "In our tests of r²SCAN on 200 measured infrared and Raman lines of 41 crystals, half of the frequencies were within 1.6% and nine in ten within 7%, soft ones worst, but no intensity was compared with a measurement."}, "notes": ["By symmetry, the optical modes are 3A1g + 3Eg, seen in Raman spectra alone; and 3A2u + 3Eu, seen in infrared spectra alone.", "Only a few kinds of bond are examined in naming a mode's motion, so it may also stretch others.", "The lines are at their harmonic, transverse frequencies. Stability away from Γ wasn't calculated. Intensities are areas, averaged over directions and for a mole of the formula as it's written. A relative one has the largest as 100, and is null where symmetry forbids the line. Brackets give the direction of the field that is absorbed. Only the main shares of the kinetic energy are given.", "The remaining notes are on the crystal's structure and ground state.", "The gap of a halide in r²SCAN is typically 25 to 35% too narrow, by our tests."], "values": {"infrared_active_lines": 6, "strongest_line_cm-1": 181, "its_intensity_km_per_mol": 1048, "total_intensity_km_per_mol": 2872, "highest_polar_longitudinal_frequency_cm-1": 429, "lines": [{"frequency_cm-1": 78, "symmetry": "Eg", "relative_intensity": null, "raman_active": true, "kinetic_energy": "La 93%"}, {"frequency_cm-1": 143, "symmetry": "A2u (∥ c)", "relative_intensity": 44, "raman_active": false, "kinetic_energy": "F 67%, La 22%"}, {"frequency_cm-1": 146, "symmetry": "A1g", "relative_intensity": null, "raman_active": true, "kinetic_energy": "La 56%, F 44%"}, {"frequency_cm-1": 159, "symmetry": "Eu (⊥ c)", "relative_intensity": 43, "raman_active": false, "kinetic_energy": "S 90%"}, {"frequency_cm-1": 181, "symmetry": "Eu (⊥ c)", "relative_intensity": 100, "raman_active": false, "kinetic_energy": "F 82%, La 18%", "motion": "stretches La–F"}, {"frequency_cm-1": 230, "symmetry": "A2u (∥ c)", "relative_intensity": 28, "raman_active": false, "kinetic_energy": "F 49%, S 46%"}, {"frequency_cm-1": 243, "symmetry": "A1g", "relative_intensity": null, "raman_active": true, "kinetic_energy": "F 56%, La 44%"}, {"frequency_cm-1": 248, "symmetry": "Eg", "relative_intensity": null, "raman_active": true, "kinetic_energy": "F 96%", "motion": "stretches La–F"}, {"frequency_cm-1": 307, "symmetry": "A1g", "relative_intensity": null, "raman_active": true, "kinetic_energy": "F 100%", "motion": "stretches La–F"}, {"frequency_cm-1": 350, "symmetry": "A2u (∥ c)", "relative_intensity": 19, "raman_active": false, "kinetic_energy": "F 64%, S 34%", "motion": "stretches La–F"}, {"frequency_cm-1": 360, "symmetry": "Eu (⊥ c)", "relative_intensity": 40, "raman_active": false, "kinetic_energy": "F 96%", "motion": "stretches La–F"}, {"frequency_cm-1": 365, "symmetry": "Eg", "relative_intensity": null, "raman_active": true, "kinetic_energy": "F 97%", "motion": "stretches La–F"}]}, "structure": {"cell": {"a": 4.16, "c": 22.676}, "sites": [["La", "6c", 0, 0, 0.2455], ["S", "3a", 0, 0, 0], ["F", "6c", 0, 0, 0.1386], ["F", "6c", 0, 0, 0.429]], "relaxed_in": "r²SCAN", "starting_structure": "a calculated one, made by putting other elements into a structure from the Materials Project or the Crystallography Open Database and relaxing it with the learned potential PET-OMat"}, "ground_state": {"method": "r²SCAN", "program": "dft", "energy_above_hull_meV_per_atom": 0, "magnetic_order": "none"}, "notes_on_the_results": {"notes": ["The Born charges, as means over directions and each element's atoms, are 4.23 for La, −2.21 for S and −1.56 for F. A line's dipole needn't follow from the mean Born charges, since their principal values run from −2.27 to −0.85 for F."]}, "run_times": {"this_property": ["r²SCAN DFPT Γ-point phonons, permittivity and Born charges with their ground state (7 atoms, 100 k-points, further k-points of its own for the field's response): 16 s on 4 vCPUs (AMD EPYC)."]}}